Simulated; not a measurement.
{"formula": "Y2FeRu3", "space_group": "R-3m", "property": "Bader charges", "method": {"name": "r²SCAN, with Bader's analysis of the density", "program": "our DFT code", "known_error": "In our tests on over 100 crystals, our DFT code's and VASP's mean charges of an element differed by 0.01 e in the median, and by about 0.3 e at most, in perchlorates, where our DFT code's match a calculation with all the electrons."}, "notes": ["A Bader charge is not an oxidation state: in a salt it's usually smaller, and in an alloy it also counts how the atoms share the space.", "Our own script averages the atoms' charges, and gives any maximum of the density on a bond between two like atoms of a non-metal or metalloid to those atoms.", "Electrons between the atoms, as in an electride, count as an atom's unless the density has a maximum there.", "The remaining notes are on the crystal's structure and ground state.", "r²SCAN can give a metal moments that are too large, or that the real one lacks, and can choose the wrong order."], "structure": {"cell": {"a": 5.368, "c": 12.565}, "sites": [["Y", "6c", 0, 0, 0.3752], ["Fe", "3a", 0, 0, 0], ["Ru", "9d", 0.5, 0, 0.5]], "relaxed_in": "r²SCAN", "starting_structure": "a calculated one from the Alexandria database"}, "values": {"mean_charges_e": {"Y": 1.58, "Fe": -0.07, "Ru": -1.03}, "mean_basin_volumes_Å3": {"Y": 14.5, "Fe": 14.4, "Ru": 20.4}}, "ground_state": {"method": "r²SCAN", "program": "our DFT code", "energy_above_hull_meV_per_atom": 0, "magnetic_order": "ferromagnetic"}, "run_times": {"this_property": ["Our DFT code, r²SCAN single point with Bader charges (6 atoms, 1,024 k-points, spin-polarised): 80 s on 4 vCPUs (AMD EPYC)."]}}